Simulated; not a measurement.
{"property": "capture of carriers at a defect's level", "host": "rock-salt MgO", "formula": "MgO", "space_group": "Fm-3m", "defect": "Tc on a site of Mg", "symbol": "Tc_Mg", "level": "(+2/+1)", "series": ["Capture at the levels of Tc_Mg in rock-salt MgO", "Capture at the (+2/+1) level of Tc_Mg in rock-salt MgO, alone and with a neighbouring defect", "Capture at the (+2/+1) level of defects on a site of Mg in rock-salt MgO", "Capture at the (+2/+1) level of Tc on a cation's site, in several hosts"], "method": "Every value is calculated by DFT, and not measured, in our plane-wave PAW DFT code. Each is under its method's name: the screened hybrid HSE06; DD-r²SCAN, which is r²SCAN with a share of 1/ε∞ = 0.333 of unscreened exact exchange; the middle-range hybrid HISS; or plain r²SCAN, whose gap is too narrow. The cell has 160 sites, on r²SCAN's lattice, with one mean-value k-point and smooth cutoffs centred on 510 eV (HSE06 and HISS) and 540 eV (DD-r²SCAN and r²SCAN). Each charge's start came from a search of many sites, shapes and spins in r²SCAN and HSE06. HSE06 relaxed those starts. To find two states that a downhill path joins, one charge's structure is then given the other charge and relaxed. Each method relaxed both states at those spins, and followed each along the line through the minima, with closed shells kept unpolarised. Lower electronic states were searched for at both minima's structures, and not at the other points. The points take a looser SCF tolerance than the default, which moved a test's energy by under 0.2 meV. Where the carrier leaves its orbital on the defect, the difference of the two curves is extended as a straight line. Levels have Kumagai and Oba's correction (Phys. Rev. B 89, 195205), and count from that method's own band edges. The ions beyond the cell are added, as a second vibration that a point charge displaces, to the relaxation energies, Huang–Rhys factors, light, barriers and cross-sections. Cross-sections follow Alkauskas, Yan and Van de Walle (Phys. Rev. B 90, 075202), on each method's anharmonic curves. All take HSE06's electron–phonon coupling with the bands within 26 meV of the edge, uncorrected for the cell's charge, and a point charge's Sommerfeld factor at HSE06's harmonic mean mass. That analysis is by our own code. There is no spin–orbit coupling, dispersion term, vibrational entropy or narrowing of the gap by vibrations.", "lab_check": {"result": "This kind missed most of the marks that were set before it was compared with measurements. Only its levels passed. The figures are HSE06's, mostly for Si, Ge and GaN, and no gate oxide or silicon nitride was checked.", "levels": "Passed in HSE06 and DD-r²SCAN, and missed in the other two. 55 of 57 were found, and missed by 0.13 eV on average (10% of the gap), and by up to 0.67. DD-r²SCAN's missed by 0.13, HISS's by 0.18 and r²SCAN's by 0.28. Differences within a host missed by 0.14 eV, which is 90% of their mean size, though those over 0.2 eV had the right sign in 93% of pairs. The only three in oxides (Ga₂O₃ and ZnO) were all about 0.4 eV too shallow (34 to 71% of their depth). HSE06's gaps of GaN and AlN are 8% too narrow, and the other hybrids' 5 to 16% too wide. Oxides' gaps may be further off.", "relaxation_energies": "Missed. 20 were too large by 0.17 eV on average (53% of the measured mean), as an offset and not a factor, and the other hybrids' were larger still. In GaN about 0.07 eV of that comes from how the measured ones are defined. Changes within a host were good to 28%, and those over 0.1 eV had the right sign in 96% of pairs. Ten phonon energies were 37% too low, largely as they leave out the ions beyond the cell.", "light": "Missed. All 16 energies were too low, by 0.45 eV on average (17%; DD-r²SCAN's missed by 12% and HISS's by 11%) and by up to 1.3 in ZnO, though changes over 0.2 eV within a host all had the right sign. Ten widths in GaN were within 11% on average, but their order was unreliable.", "cross_sections": "Missed badly. 30 of 44 got a value. The 16 that release under three times their relaxation energy were off by a median factor of 10, and by up to 10⁵. The other 14 were off by a median factor of about 6,000, and by up to 10¹⁰ or more, nearly all too low, as were all 7 at attractive centres.", "barriers": "Missed. The cross-sections' own had a value for only 11, which missed by 0.02 eV on average, or as much as their size. Of the 16 classical barriers on the curves, 8 were under 0.1 eV, and the rest were 0.12 to 2.3 eV. So a high barrier or a small cross-section here doesn't show that the real capture is slow."}, "known_error": "A random sample, of 69 levels of 25 defects, was repeated in HSE06 in a cell about twice as large, at one k-point. In gaps over 2 eV the levels moved by 0.3% of the gap on average, the relaxation energies by 1.5% of their mean and the barriers by 5% of theirs. In narrower gaps those were 1.3%, 7% and 27%, the last mostly in a few cases. Cross-sections typically moved under twofold, but at worst by over 10⁵ (in Ge). By the later, fuller set of those repeats, about one in nine distances between the minima, and one in seven Huang–Rhys factors, moved by 10% or more. Searching 26 crossings in all coordinates changed their barriers by about 20% of their mean, and lowered 5 by over 0.1 eV. In a small cell, VASP's HSE06 repeated 172 sums of the two relaxation energies to 0.3% of their mean in the wider gaps, and to 0.5% in the narrower. In one more it ended in another electronic state, and was 55% higher. A barrier that rests on an extended curve is rough. Searching 47 defects again, with three times the random moves, found a state that was over 0.1 eV lower at 5 of their 154 stable charges (3%), all in oxides.", "definitions": "Q is the mass-weighted distance along the straight line from the higher charge's minimum (x = 0) to the lower's (x = 1). A charge's relaxation energy is its energy at the other's structure above its own minimum. Its phonon energy is from the cell's curvature along Q about that minimum, and its Huang–Rhys factor counts the phonons in its relaxation. A barrier on the curves is the least classical energy at which the two states meet, with the carrier at its band's edge. Tunnelling or a crossing off the line can make a real activation energy far lower, and a repulsive centre's field adds to it. Marcus's is (released − λ)²/4λ, for the mean relaxation energy λ, where the two are within twofold. A capture is inverted if it releases more than the final charge's relaxation energy. Light's energies are vertical ones, between the level and that band's edge. They're given where they lie in the gap and both charges keep the carrier on the defect, and don't show that it glows. A width is at half height, for a Gaussian. It takes one vibration along the line for all those in the cell, and so is narrower than they would give wherever soft and stiff ones both take part. A cross-section is for direct capture by many phonons alone, into one final structure, and is the coefficient over √(3kT/m), with the density-of-states mass. It leaves out capture through excited or hydrogen-like states, other vibrations, Auger capture and light, so a real one can be far larger. The carrier is taken to be in its band, though many oxides trap holes by themselves. A host's atom between the sites, with an empty site beside it, has sometimes just swung aside by about 1 Å, with its bonds whole. A small v is a vacancy.", "notes_with_values_in_HSE06_unless_they_name_another_method": ["Some of these results are doubtful; see the notes after them."], "band_gap_eV": {"HSE06": 6.54, "DD-r²SCAN": 8.62, "HISS": 7.81, "r²SCAN": 5.69}, "level_above_valence_band_eV": {"HSE06": 2.93, "DD-r²SCAN": 4.0, "HISS": 3.39, "r²SCAN": 2.34}, "distance_between_the_minima_u½Å": {"HSE06": 1.05, "DD-r²SCAN": 1.07, "HISS": 1.06, "r²SCAN": 1.03}, "longest_move_of_an_atom_Å": {"HSE06": 0.1, "DD-r²SCAN": 0.1, "HISS": 0.1, "r²SCAN": 0.09}, "part_of_each_relaxation_energy_from_ions_beyond_the_cell_eV": 0.42, "states": [{"charge": 2, "net_spin_μB": 3, "structure_in_HSE06": "One Tc lies on a 6-fold site of Mg, with 6 O at 2.02 Å.", "relaxation_energy_eV": {"HSE06": 1.18, "DD-r²SCAN": 1.25, "HISS": 1.25, "r²SCAN": 1.12}, "phonon_energy_meV": {"HSE06": 78, "DD-r²SCAN": 80, "HISS": 80, "r²SCAN": 76}, "Huang_Rhys_factor": {"HSE06": 14.0, "DD-r²SCAN": 15.0, "HISS": 15.0, "r²SCAN": 14.0}}, {"charge": 1, "net_spin_μB": 2, "structure_in_HSE06": "One Tc lies on a 6-fold site of Mg, with 6 O at 2.05 to 2.12 Å.", "relaxation_energy_eV": {"HSE06": 1.18, "DD-r²SCAN": 1.26, "HISS": 1.27, "r²SCAN": 1.13}, "phonon_energy_meV": {"HSE06": 76, "DD-r²SCAN": 78, "HISS": 79, "r²SCAN": 75}, "Huang_Rhys_factor": {"HSE06": 15.0, "DD-r²SCAN": 16.0, "HISS": 15.0, "r²SCAN": 14.0}}], "electron_capture": {"reaction": "Tc_Mg(+2) + e⁻ → Tc_Mg(+1)", "centre": "attractive", "energy_released_eV": {"HSE06": 3.61, "DD-r²SCAN": 4.63, "HISS": 4.42, "r²SCAN": 3.35}, "barrier_rests_on_an_extended_curve_in": "HSE06, DD-r²SCAN, HISS and r²SCAN", "Marcus's_barrier_eV": {"HSE06": 1.25, "DD-r²SCAN": 2.26, "HISS": 1.99, "r²SCAN": 1.1}, "emitted_light_eV": {"HSE06": 2.43, "DD-r²SCAN": 3.36, "HISS": 3.15, "r²SCAN": 2.22}, "its_width_at_0_K_eV": {"r²SCAN": 0.7}, "absorbed_light_that_frees_the_carrier_eV": {"HSE06": 4.79, "DD-r²SCAN": 5.88, "HISS": 5.67, "r²SCAN": 4.48}, "doubts_on_the_cross_section": "In HSE06 the capture releases over three times its relaxation energy, where one vibration gives far too little, and other routes usually take over. The coupling along the line is very weak, as it is where symmetry forbids it, so other vibrations, or a band just past the edge, may carry the capture. An attractive centre often captures much faster through its hydrogen-like states.", "direct_multiphonon_cross_section_at_300_K_cm²": {"HSE06": "under 1e-24", "DD-r²SCAN": "under 1e-24", "HISS": "under 1e-24", "r²SCAN": "under 1e-24"}, "in_HSE06": {"coupling_eV_per_u½Å": 0.0, "coupling_taken_at": "Tc_Mg(+1)", "Sommerfeld_factor_at_300_K": 20.0}}, "hole_capture": {"reaction": "Tc_Mg(+1) + h⁺ → Tc_Mg(+2)", "centre": "repulsive", "energy_released_eV": {"HSE06": 2.93, "DD-r²SCAN": 4.0, "HISS": 3.39, "r²SCAN": 2.34}, "Marcus's_barrier_eV": {"HSE06": 0.65, "DD-r²SCAN": 1.49, "HISS": 0.9, "r²SCAN": 0.33}, "emitted_light_eV": {"HSE06": 1.75, "DD-r²SCAN": 2.74, "HISS": 2.14, "r²SCAN": 1.21}, "its_width_at_0_K_eV": {"HSE06": 0.72, "DD-r²SCAN": 0.74, "HISS": 0.75, "r²SCAN": 0.7}, "absorbed_light_that_frees_the_carrier_eV": {"HSE06": 4.11, "DD-r²SCAN": 5.26, "HISS": 4.66, "r²SCAN": 3.47}, "doubts_on_the_cross_section": "The coupling along the line is very weak, as it is where symmetry forbids it, so other vibrations, or a band just past the edge, may carry the capture.", "direct_multiphonon_cross_section_at_300_K_cm²": {"HSE06": "under 1e-24", "DD-r²SCAN": "under 1e-24", "HISS": "under 1e-24", "r²SCAN": "under 1e-24"}, "in_HSE06": {"coupling_eV_per_u½Å": 0.0, "coupling_taken_at": "Tc_Mg(+1)", "Sommerfeld_factor_at_300_K": 0.0013}}, "agreement_between_methods": {"the_level_lies": {"in the gap's lower half": "HSE06, DD-r²SCAN, HISS and r²SCAN"}, "the_lower_barrier_on_the_curves_is": {"the hole's": "HSE06, DD-r²SCAN, HISS and r²SCAN"}, "the_electron's_capture_is": {"inverted": "HSE06, DD-r²SCAN, HISS and r²SCAN"}, "the_hole's_capture_is": {"inverted": "HSE06, DD-r²SCAN, HISS and r²SCAN"}, "range_of_λ_among_the_hybrids_as_percent_of_its_mean": 6}, "atoms_in_HSE06": {"orbital_that_takes_the_carrier": "By Löwdin's projections at x = 0.5 and one k-point, which can make like atoms differ, it has 81% on Tc1 (mostly d), and 0% on the half of the atoms that is furthest from the defect.", "bonds_and_near_distances_that_change_most_Å_from_+2_to_+1": ["O5–Mg3 2.240 → 2.118", "O6–Mg4 2.240 → 2.119", "Mg2–O2 2.239 → 2.117", "Mg1–O3 2.239 → 2.117", "O5–Tc1 2.021 → 2.117", "O6–Tc1 2.021 → 2.117"], "columns": "atom | place at x = 0, in Å from the defect's middle | move to x = 1, in Å | moments at x = 0 and 1, in μB | Bader charges likewise", "nearest_atoms": ["Tc1 | 0.00 0.00 0.00 | 0.00 0.00 0.00 | 2.31 1.59 | 2.09 1.62", "O1 | 0.00 0.00 -2.02 | 0.00 0.00 -0.03 | 0.09 0.09 | -1.53 -1.57", "O2 | 2.02 0.00 0.00 | 0.10 0.00 0.00 | 0.09 0.03 | -1.53 -1.60", "O3 | -2.02 0.00 0.00 | -0.10 0.00 0.00 | 0.09 0.03 | -1.53 -1.60", "O4 | 0.00 0.00 2.02 | 0.00 0.00 0.03 | 0.09 0.09 | -1.53 -1.57", "O5 | 0.00 -2.02 0.00 | 0.00 -0.10 0.00 | 0.09 0.03 | -1.53 -1.60", "O6 | 0.00 2.02 0.00 | 0.00 0.10 0.00 | 0.09 0.03 | -1.53 -1.60", "Mg1 | -4.26 0.00 0.00 | 0.03 0.00 0.00 | 0.00 0.00 | 1.74 1.74", "Mg2 | 4.26 0.00 0.00 | -0.03 0.00 0.00 | 0.00 0.00 | 1.74 1.74", "Mg3 | 0.00 -4.26 0.00 | 0.00 0.03 0.00 | 0.00 0.00 | 1.74 1.74", "Mg4 | 0.00 4.26 0.00 | 0.00 -0.03 0.00 | 0.00 0.00 | 1.74 1.74"]}, "curves_in_HSE06": {"columns": "x | Q in u½Å | the cell's energy in eV above its own minimum, of Tc_Mg(+2) | of Tc_Mg(+1). Brackets mark a point that the curve leaves out, as one charge's electrons are changing their state there or before it, and a dash one that wasn't obtained.", "points": ["-1.72 | -1.80 | 2.616 | –", "-1.29 | -1.35 | 1.413 | –", "-0.86 | -0.90 | 0.610 | –", "-0.42 | -0.44 | 0.146 | (1.504)", "0.00 | 0.00 | 0.000 | (0.763)", "0.25 | 0.26 | 0.049 | 0.434", "0.50 | 0.52 | 0.193 | 0.192", "0.75 | 0.78 | 0.429 | 0.048", "1.00 | 1.05 | 0.756 | 0.000", "1.43 | 1.49 | 1.516 | 0.139", "1.89 | 1.98 | 2.621 | 0.600", "2.36 | 2.47 | 4.039 | 1.402", "2.85 | 2.98 | 5.828 | 2.607"]}, "host_crystal": {"primitive_cell_Å": ["2.1019 -2.1019 0.0000", "-2.1019 0.0000 -2.1019", "2.1019 2.1019 0.0000"], "supercell_matrix": [[1, 4, 5], [-1, -2, 3], [3, -2, -1]], "nearest_image_Å": 12.6, "means_over_directions_in_r²SCAN": {"optical_permittivity": 3.01, "static_permittivity": 9.8, "mean_longitudinal_optical_phonon_meV": 89}, "masses_of_one_band_and_valley_in_HSE06": {"electron": {"density_of_states": 0.36, "harmonic_mean": 0.36}, "hole": {"density_of_states": 2.3, "harmonic_mean": 0.86}}}, "notes_on_the_results": {"notes_with_values_in_HSE06_unless_they_name_another_method": ["In HSE06, DD-r²SCAN and HISS the carrier changes its orbital on the defect between the minima. The curves keep to one orbital, so barriers beyond that change are less sure."]}, "run_times": ["HSE06 relaxation and search for lower electronic states in our DFT code, 3 runs (160 atoms): 22 to 50 s each on one H100.", "HSE06 in our DFT code: both charges' relaxations, the points of both curves, and the searches for lower electronic states (160 atoms): 254 s on one H100.", "HSE06 relaxation of the perfect supercell, and band edges in the primitive cell, in our DFT code (160 atoms): 14 s on one H200.", "HSE06 electron–phonon couplings with the band edges in our DFT code (160 atoms): 108 s on one H100.", "DD-r²SCAN in our DFT code: both charges' relaxations, the points of both curves, and the searches for lower electronic states (160 atoms): 362 s on one H100.", "DD-r²SCAN relaxation of the perfect supercell, and band edges in the primitive cell, in our DFT code (160 atoms): 20 s on one H200.", "HISS in our DFT code: both charges' relaxations, the points of both curves, and the searches for lower electronic states (160 atoms): 351 s on one H100.", "HISS relaxation of the perfect supercell, and band edges in the primitive cell, in our DFT code (160 atoms): 35 s on one H200.", "r²SCAN in our DFT code: both charges' relaxations, the points of both curves, and the searches for lower electronic states (160 atoms): 1,168 s on 32 vCPUs (AMD EPYC 9755).", "r²SCAN relaxation of the perfect supercell, and band edges in the primitive cell, in our DFT code (160 atoms): 13 s on 32 vCPUs (AMD EPYC)."]}